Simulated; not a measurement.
{"formula": "NaTlMgBr4", "space_group": "P2_1/m", "property": "relaxed structure and formation energy", "method": {"name": "r²SCAN+rVV10", "program": "our DFT code"}, "notes": ["A learned potential took the relaxation's first steps, and DFT finished it. No distortion of lower symmetry was looked for, except any that an order of spins or orbitals brings, so the crystal may be unstable against one.", "The values with spin–orbit coupling rest on a further run, with no atom moved. All the others leave it out. In our tests on six compounds, our DFT code and VASP differed by 0.01 eV per atom on average in the coupling's effect on the formation energy.", "The hull is built from a list of measured and predicted phases of these elements, in the same method. Most of those were relaxed by a learned potential and then loosely by DFT, which in a few left the potential's cell as it was.", "Without spin–orbit coupling, which lowers free atoms of Tl, Pb, Bi and Po, the cohesive energy is too high.", "A label such as Br1 counts that element's sites, in the structure's order.", "The formation energy is relative to bcc Na, hcp Tl, hcp Mg and solid Br₂.", "Our list of phases has no other structure of this formula, so none was compared.", "Without spin–orbit coupling, the gap in r²SCAN+rVV10 of a halide of Tl or Pb is typically about 10% too narrow.", "With spin–orbit coupling a gap in r²SCAN+rVV10 is usually too narrow, so it needn't be nearer the real one than the gap without."], "structure": {"cell": {"a": 7.082, "b": 7.33, "c": 8.752, "beta": 107.07}, "sites": [["Na", "2e", 0.2253, 0.25, 0.0609], ["Tl", "2e", 0.2292, 0.25, 0.5534], ["Mg", "2e", 0.766, 0.25, 0.1777], ["Br", "2e", 0.5386, 0.25, 0.9038], ["Br", "2e", 0.5778, 0.25, 0.3747], ["Br", "4f", -0.0082, 0.4939, 0.7751]], "relaxed_in": "r²SCAN+rVV10", "before_relaxation": {"source": "a calculated one from the Alexandria database", "space_group": "P2_1/m", "cell": {"a": 7.368, "b": 7.646, "c": 8.864, "beta": 106.42}, "sites": [["Na", "2e", 0.2211, 0.25, 0.0593], ["Tl", "2e", 0.2316, 0.25, 0.5554], ["Mg", "2e", 0.752, 0.25, 0.174], ["Br", "2e", 0.5327, 0.25, 0.9032], ["Br", "2e", 0.5551, 0.25, 0.3611], ["Br", "4f", 0.0127, 0.5011, 0.7769]]}}, "values": {"formation_energy_eV_per_atom": -1.455, "energy_above_hull_meV_per_atom": 76, "cohesive_energy_eV_per_atom": 3.06, "band_gap_eV": 4.32, "gap_is_direct": false, "least_direct_gap_eV": 4.52, "density_g_per_cm3": 4.37, "volume_Å3_per_atom": 31.02, "magnetic_order": "none", "formation_energy_with_spin_orbit_eV_per_atom": -1.426, "band_gap_with_spin_orbit_eV": 3.92, "least_direct_gap_with_spin_orbit_eV": 4.15, "dimensions_of_bonding": 3, "is_polar": false, "nearest_neighbours_Å": {"Mg–Br": 2.46, "Na–Br": 2.93, "Tl–Br": 3.2}, "neighbours": {"Na": "6 Br (1 at 2.93, 2 at 3.04 and 3 at 3.12 Å) [NaBr₆ trigonal prism]", "Tl": "6 Br at 3.20 to 3.42 Å [distorted TlBr₆ trigonal prism; 2 more Br at 3.90 Å]", "Mg": "4 Br (1 at 2.46, 1 at 2.47 and 2 at 2.49 Å) [MgBr₄ tetrahedron, angles 98 to 112°]", "Br1": "1 Mg at 2.46 Å, 1 Na at 2.93 Å and 1 Tl at 3.20 Å", "Br2": "1 Mg at 2.47 Å, 1 Na at 3.12 Å and 1 Tl at 3.29 Å", "Br3": "1 Mg at 2.49 Å, 2 Na at 3.04 and 3.12 Å and 2 Tl at 3.41 and 3.42 Å"}, "shortest_distances_of_other_pairs_Å": {"Na–Mg": 3.66, "Tl–Mg": 3.9}, "lowest_mixture_of_other_formulas": [{"formula": "TlMgBr3", "space_group": "Pnma", "share_of_atoms": 0.714, "formation_energy_eV_per_atom": -1.424, "structure_is_by_analogy": true}, {"formula": "NaBr", "space_group": "Fm-3m", "share_of_atoms": 0.286, "formation_energy_eV_per_atom": -1.8, "structure_is_from": "the Materials Project"}], "energy_above_that_mixture_meV_per_atom": 76}, "notes_on_the_results": {"notes": ["Through its 6 Br, Na shares faces with 2 Tl, edges with 2 Na and 2 Mg, and corners with 4 Tl and 2 Mg. Through its 6 Br, Tl shares faces with 2 Na, edges with 2 Tl and 1 Mg, and corners with 4 Na and 4 Mg. Through its 4 Br, Mg shares edges with 2 Na and 1 Tl, and corners with 2 Na and 4 Tl.", "No moments survive from a start with parallel spins.", "The band gap is indirect, from a point near k = (0, 0.25, 0.5) to a point near k = (0.5, 0.38, 0). The least direct gap lies at the zone-boundary point k = (0, 0, 0.5). Here k is in the reciprocal axes of the conventional cell."], "on_the_method": {"known_error": "On compounds with a large volume per atom in our tests, it missed measured formation enthalpies by 0.06 eV per atom and volumes by 1.7% on average. Its competing phases and elements may have used any of our builds. Put on one zero, their energies agreed within 0.13 meV per atom in nine of ten, but about one magnetic run in fifty ended in another state."}}, "run_times": {"relaxation_and_ground_state": ["The learned potential PET-MAD, first guess at the structure, which DFT may not use (14 atoms): 9 s on 4 vCPUs (AMD EPYC).", "Our DFT code, r²SCAN+rVV10 single point, 2 runs (14 atoms): 15 s (18 k-points) and 27 s (24 k-points, spin-polarised) on 4 vCPUs (Intel Xeon).", "Our DFT code, r²SCAN+rVV10 relaxation, 2 runs (14 atoms): 12 s (24 k-points, 7 steps) and 15 s (90 k-points, 2 steps) on 16 vCPUs (Intel Xeon).", "Our DFT code, r²SCAN+rVV10 single point with band energies, 2 runs (14 atoms, 24 k-points): 9 s (bands at 53 k-points) and 10 s (bands at 75 k-points) on 16 vCPUs (Intel Xeon).", "Our DFT code, r²SCAN+rVV10 single point with band energies (14 atoms, 24 k-points, bands at 15 k-points): 14 s on 4 vCPUs (Intel Xeon).", "Our DFT code, r²SCAN+rVV10+SOC single point with band energies, 2 runs (14 atoms, 18 k-points): 15 s (bands at 12 k-points) and 18 s (with a search for the band edges over many further k-points) on 16 vCPUs (Intel Xeon).", "Together these used 25 vCPU-minutes."]}}